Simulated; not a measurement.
{"formula": "Ca4In2N", "space_group": "I4_1/amd", "property": "Seebeck coefficient against doping and temperature", "of": {"carriers": "holes"}, "method": {"name": "Boltzmann equation at a constant relaxation time, on r²SCAN's bands with spin–orbit coupling", "program": "The DFT code and BoltzTraP2 26.3.1", "known_error": "In our tests on six undoped semimetals at 300 K, it had the wrong sign in four, and missed the measured coefficients by 9 to 177 μV/K. In later tests with the DFT code on ScAs and WSi₂, whose bands overlap by over 1 eV, it had the right signs, and missed their small coefficients by up to 7 μV/K. Our only test on a doped crystal whose bands overlap by over 0.1 eV in r²SCAN was Cu₃SbSe₄, which is really a semiconductor, and there it missed measured coefficients by up to 340 μV/K. Our checks add no k-points between the lines that a note describes, so a value can occasionally be off by several times what they show, above all where many bands cross near an edge, as in a supercell."}, "notes": ["Each mass is that of one parabolic band with as many holes and the same conductivity or Seebeck coefficient. Those are of the holes alone, and count the undoped crystal's own among them.", "The values without an axis are for grains of all orientations side by side.", "While one sign of carrier conducts, the coefficient depends on how the relaxation time changes with energy, and not on its length. The second set of values has scattering in proportion to the density of states, which in doped crystals missed measurements by more, nearly always falling short, and sometimes had the wrong sign. Among undoped semimetals it had the measured sign in CoSi, NbP, NbAs, TaAs and ScAs, but on r²SCAN's bands not in Fe₂VAl.", "Doping only moves the Fermi level in the static crystal's bands, which is crude at 10²¹ per cm³. Phonon drag and polarons are left out, and whether the crystal can be so doped or so heated isn't calculated."], "caution": "Some of these results are doubtful; see the notes after them.", "values": {"net_doping_per_cm3": [1e+18, 1e+19, 1e+20, 1e+21], "seebeck_coefficient_microvolt_per_K": {"300 K": [13, 13, 13, 14], "600 K": [23, 23, 23, 22], "900 K": [31, 31, 31, 28]}, "seebeck_coefficient_with_scattering_by_density_of_states_microvolt_per_K": {"300 K": [-15, -15, -14, 15], "600 K": [-9, -9, -8, 4], "900 K": [-8, -8, -8, -4]}, "seebeck_coefficient_by_axis_microvolt_per_K": {"a": {"300 K": [15, 15, 15, 15], "600 K": [25, 25, 25, 23], "900 K": [32, 32, 32, 29]}, "c": {"300 K": [-4, -4, -5, 5], "600 K": [10, 10, 9, 9], "900 K": [23, 23, 22, 15]}}, "conductivity_over_relaxation_time_1e18_per_ohm_m_s": {"300 K": [130, 130, 130, 150], "600 K": [130, 130, 130, 150], "900 K": [130, 130, 130, 150]}, "conductivity_over_relaxation_time_by_axis_1e18_per_ohm_m_s": {"a": {"300 K": [180, 180, 180, 210], "600 K": [180, 180, 180, 210], "900 K": [180, 180, 180, 200]}, "c": {"300 K": [41, 41, 41, 39], "600 K": [40, 40, 40, 41], "900 K": [38, 38, 39, 41]}}, "undoped_seebeck_coefficient_microvolt_per_K": {"300 K": 13, "600 K": 23, "900 K": 31}, "undoped_seebeck_coefficient_with_scattering_by_density_of_states_microvolt_per_K": {"300 K": -15, "600 K": -9, "900 K": -8}, "undoped_seebeck_coefficient_by_axis_microvolt_per_K": {"a": {"300 K": 15, "600 K": 25, "900 K": 32}, "c": {"300 K": -4, "600 K": 10, "900 K": 23}}, "undoped_conductivity_over_relaxation_time_1e18_per_ohm_m_s": {"300 K": 130, "600 K": 130, "900 K": 130}, "undoped_conductivity_over_relaxation_time_by_axis_1e18_per_ohm_m_s": {"a": {"300 K": 180, "600 K": 180, "900 K": 180}, "c": {"300 K": 41, "600 K": 40, "900 K": 38}}, "undoped_carriers_of_each_sign_per_cm3": {"300 K": 2.2e+21, "600 K": 2.2e+21, "900 K": 2.3e+21}, "fermi_level_below_the_valence_band_top_eV": {"300 K": [0.83, 0.83, 0.84, 0.91], "600 K": [0.82, 0.82, 0.83, 0.9], "900 K": [0.81, 0.81, 0.82, 0.9]}, "conductivity_mass_in_electron_masses": {"300 K": [0.72, 0.72, 0.73, 0.77], "600 K": [0.73, 0.73, 0.73, 0.78], "900 K": [0.75, 0.75, 0.75, 0.81]}, "seebeck_mass_in_electron_masses": {"300 K": [1.2, 1.2, 1.3, 1.5], "600 K": [1.1, 1.1, 1.1, 1.2], "900 K": [1.0, 1.0, 1.1, 1.1]}, "highest_power_factor_over_relaxation_time_1e10_W_per_m_K2_s": {"300 K": 3.2, "600 K": 7.6, "900 K": 13}, "doping_at_that_power_factor_per_cm3": {"300 K": 7e+20, "600 K": 5e+20, "900 K": 1e+20}, "seebeck_coefficient_at_that_power_factor_microvolt_per_K": {"300 K": 15, "600 K": 23, "900 K": 31}, "overlap_of_these_bands_eV": 1.82}, "structure": {"origin_choice": 2, "cell": {"a": 4.9, "c": 28.987}, "sites": [["Ca", "8e", 0, 0.25, 0.1242], ["Ca", "8e", 0, 0.25, 0.7939], ["In", "8e", 0, 0.25, 0.2847], ["N", "4a", 0, 0.75, 0.125]], "relaxed_in": "r²SCAN", "starting_structure": "a calculated one from the Materials Project"}, "ground_state": {"method": "r²SCAN", "program": "dft", "energy_above_hull_meV_per_atom": 0, "magnetic_order": "none"}, "notes_on_the_results": {"notes": ["The undoped crystal's own electrons and holes change the coefficient by 10 μV/K or more up to 10²⁰ per cm³ at 300 K, up to 10²¹ at 600 K and up to 10²¹ at 900 K, and the second set's often at heavier doping and lower temperature too. Those values hang on the overlap, and on giving electrons and holes the same relaxation time. r²SCAN can close a real gap. HSE06 gives these bands no gap.", "The bands have an overlap of 1.82 eV, against an overlap of 1.85 eV without spin–orbit coupling. A narrow gap or an overlap can change much with the method, and these results with it.", "The sums count the calculated bands' states within 1.2 eV of the band edges, with BoltzTraP2's limit on the Fermi function's argument (fd._FD_XMAX) set to 60. For the second set, our script finds the mean squared velocity at each energy in bins of 0.005 meV, on up to eight randomly shifted k-meshes.", "BoltzTraP2 interpolated the bands from 1,360 k-points that symmetry leaves distinct, and misses further points in and around the overlap by about 3 meV. The crystal's lattice planes lie up to 14.5 Å apart, so each k-point near a band edge was put on a line of 16 across the zone, at right angles to those planes. As a check, the sums were repeated with lines of half as many, and with a Fourier series that is smoother from one line to the next, and on a coarser mesh of the interpolated bands, each time with other random shifts. That changes the given tables of Seebeck coefficients and conductivities by 1% or less, with a coefficient's size taken as at least 86 μV/K and at most 500.", "If the real crystal has a gap, even HSE06 may leave it too narrow or closed, since the structure was relaxed without one, which can move the bonds that set it.", "The undoped values hang on the overlap, and the coefficient above all on the assumption that electrons and holes have the same relaxation time. At 300, 600 and 900 K the two sets disagree even in its sign, so the bands alone don't settle it.", "The highest power factor is sought among the dopings of 10¹⁷ to 10²¹ per cm³ that give the coefficient the carriers' own sign, and leave the Fermi level within 0.5 eV of the overlap. At 300, 600 and 900 K its coefficient is under 100 μV/K in size, so the carriers' own conduction of heat would leave a poor thermoelectric."]}, "run_times": {"this_property": ["r²SCAN+SOC single point with band energies, 10 runs (14 atoms, 144 k-points): from 22 s (bands at 21 k-points) to 3.6 min (bands at 191 k-points) on 16 vCPUs, summing to 17 min.", "BoltzTraP2, band interpolation and Boltzmann transport, 4 runs (14 atoms, 23 bands): from 40 s to 80 s (both of those: 1,360 irreducible k-points) on 4 vCPUs (AMD EPYC), summing to 3.5 min.", "Together these used 4.8 vCPU-hours."]}}